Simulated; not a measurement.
{"material": "amorphous B₅₇Ca₁₈Si₁₆Al₉ oxide", "family": "silicate glasses and oxynitrides", "design": {"base": "B", "second": "Al", "second_percent": 9, "third": "Si", "third_percent": 16, "fourth": "Ca", "fourth_percent": 18, "nitrogen": 0}, "nominal_atomic_percent": {"Al": 3.61, "B": 22.89, "Ca": 7.23, "O": 59.84, "Si": 6.43}, "method": "One cell of this glass, which learned potentials quenched from the melt and DFT then relaxed. One cell's values scatter about the glass's. Springs kept the hot anions from pairing. So fast a quench leaves more disorder than a real glass has, and the composition may really crystallise or unmix. VASP then calculated the cells in r²SCAN+rVV10 at one k-point, without spin. A cell counts as relaxed if no force is over 0.15 eV/Å. A learned potential proposes how the ions follow a strain or a field, and directions in which it slides are pinned. That can leave one cell's modulus a fifth too high. The moduli are Voigt's averages, an upper bound. Neighbours are counted within 1.32 times the cation's usual distance to its three nearest anions, and their means are over the cations. The mean bond length averages each kind of bond's median. The formation energy is from the elements' crystals and molecules, whose runs had their own cutoff and k-meshes, with no correction. The electrons' responses are plain r²SCAN's. The spectrum is of independent electrons on a finer mesh, with the empty bands raised by HSE06's shift. Tauc's line is fitted where α is 30,000 to 200,000 per cm, and no gap is given where it ends well below the cells' lowest transitions. The index is at 633 nm, from ε∞ in a finite field, with that spectrum's dispersion.", "check_against_measurements": {"summary": "Against measurements on dense films and bulk glasses of oxides and oxynitrides, this method's mean error, and its root-mean-square error in a change, were: density 1% low and 5% (45 cases); Young's modulus 18% low and 21% (29 cases); index 1% high and 3% (34 cases); dielectric constant κ 3% low and 37% (76 cases); Tauc gap 13% low and 23% (31 cases, and 1 with no value). Over amorphous materials of all sorts, they were 1% high and 2% for 50 bond lengths, and 1% high and 13% for 53 coordination numbers. No formation energy or thermal conductivity was compared.", "properties": {"density": {"bar": "met", "least_change_taken_as_resolved": "12%"}, "Young's modulus": {"bar": "missed, with an error in a change of 21% (23% among films), against a bar of 11% and 64% for predicting no change", "least_change_taken_as_resolved": "26%"}, "refractive index": {"bar": "missed, with an error in a change of 4.1% among films, against a bar of 3.5% and 19% for predicting no change", "least_change_taken_as_resolved": "7%"}, "dielectric constant κ": {"bar": "missed, with an error in a change of 37% (45% among films), against a bar of 15% and 90% for predicting no change", "least_change_taken_as_resolved": "57%"}, "Tauc gap": {"bar": "missed, with an error in a change of 23%, against a bar of 9% and 39% for predicting no change", "least_change_taken_as_resolved": "26%"}, "mean bond length": {"bar": "missed, with an error in a change of 2.7% among films, against a bar of 2% and 22% for predicting no change", "least_change_taken_as_resolved": "4%"}, "mean coordination number": {"bar": "missed, with an error in a change of 13% (15% among films), against a bar of 10% and 69% for predicting no change", "least_change_taken_as_resolved": "17%"}}}, "atoms_in_the_cell": {"Al": 3, "B": 23, "Ca": 7, "O": 60, "Si": 7}, "density_g_per_cm3": 2.491, "youngs_modulus_gpa": 67.295, "mean_coordination": 4.175, "mean_bond_length_angstrom": 1.788, "formation_energy_ev_per_atom": -2.826, "bulk_modulus_gpa": 39.409, "shear_modulus_gpa": 27.685, "failures": [], "structure_from_the_learned_potential": {"cubic_cell_side_angstrom": 10.569, "positions_angstrom": {"Al": [[8.027, 0.115, 5.674], [6.694, 6.693, 4.558], [10.006, 6.659, 3.145]], "B": [[9.624, 3.015, 9.291], [3.496, 4.046, 0.374], [8.194, 0.281, 2.544], [6.909, 2.748, 2.356], [2.052, 1.249, 0.277], [8.764, 8.638, 10.256], [6.485, 8.536, 9.645], [3.56, 1.177, 4.672], [3.197, 7.915, 1.381], [6.263, 8.49, 7.142], [6.631, 0.026, 0.389], [9.189, 8.338, 4.561], [4.216, 5.736, 5.999], [7.812, 4.806, 2.999], [6.484, 5.872, 6.855], [1.257, 4.201, 9.627], [10.275, 0.986, 7.0], [5.176, 8.614, 2.894], [7.385, 2.37, 10.355], [1.8, 8.03, 8.951], [7.632, 6.706, 0.134], [2.149, 1.861, 6.649], [6.029, 0.519, 7.024]], "Ca": [[8.217, 3.319, 5.86], [3.852, 9.848, 9.308], [4.57, 2.558, 9.007], [9.939, 2.915, 1.525], [4.376, 5.423, 2.73], [0.508, 9.589, 1.914], [4.595, 6.252, 9.242]], "O": [[3.081, 7.756, 8.774], [2.789, 3.002, 7.131], [10.228, 8.456, 3.678], [9.429, 0.687, 2.501], [0.762, 3.223, 3.262], [0.979, 0.549, 10.288], [2.602, 9.031, 1.022], [0.904, 7.288, 9.66], [9.838, 0.242, 8.082], [7.533, 3.415, 3.407], [5.708, 8.378, 8.401], [2.671, 3.84, 9.857], [9.905, 9.371, 10.338], [8.864, 9.215, 5.507], [7.088, 5.724, 8.142], [5.018, 9.969, 2.625], [6.082, 8.186, 3.75], [2.737, 1.056, 5.746], [3.263, 1.24, 10.297], [2.869, 5.538, 6.302], [4.996, 0.701, 7.816], [6.562, 1.205, 10.296], [6.415, 7.205, 10.337], [5.822, 1.943, 2.547], [2.769, 6.626, 0.93], [6.732, 5.614, 3.032], [5.851, 9.557, 10.48], [9.088, 5.089, 2.697], [3.182, 3.725, 1.672], [6.783, 3.328, 9.409], [6.538, 7.383, 6.41], [1.349, 9.281, 8.485], [3.084, 1.514, 3.452], [9.034, 3.931, 8.399], [7.83, 8.93, 9.326], [8.534, 7.121, 4.332], [1.621, 1.81, 1.478], [5.061, 5.519, 7.087], [1.242, 4.881, 8.348], [7.374, 0.335, 3.814], [4.72, 4.522, 0.142], [9.44, 1.263, 5.975], [4.878, 0.81, 4.796], [7.44, 10.379, 1.484], [0.789, 5.881, 3.955], [0.79, 4.063, 5.834], [0.782, 4.954, 0.221], [0.296, 7.155, 1.648], [7.496, 2.932, 1.157], [6.938, 1.395, 6.447], [4.311, 7.737, 2.217], [8.82, 2.176, 10.024], [4.729, 6.142, 4.837], [8.024, 5.409, 10.487], [0.355, 3.031, 9.614], [7.095, 5.238, 5.762], [6.512, 9.764, 6.612], [8.577, 7.605, 0.56], [0.951, 1.527, 7.172], [2.821, 3.999, 3.985]], "Si": [[1.913, 4.424, 6.984], [7.704, 4.629, 9.098], [0.227, 10.185, 9.232], [2.322, 2.774, 2.719], [5.734, 0.582, 3.432], [1.148, 6.503, 0.489], [1.27, 4.434, 4.3]]}}, "structure_relaxed_by_dft": {"cubic_cell_side_angstrom": 10.56, "positions_angstrom": {"Al": [[8.005, 0.12, 5.663], [6.683, 6.684, 4.545], [9.99, 6.671, 3.131]], "B": [[9.64, 2.997, 9.285], [3.513, 4.058, 0.381], [8.194, 0.282, 2.536], [6.912, 2.757, 2.355], [2.037, 1.258, 0.283], [8.752, 8.605, 10.279], [6.472, 8.509, 9.639], [3.556, 1.178, 4.67], [3.209, 7.905, 1.366], [6.262, 8.482, 7.132], [6.627, 0.013, 0.388], [9.157, 8.337, 4.553], [4.214, 5.723, 5.985], [7.819, 4.816, 2.979], [6.487, 5.862, 6.842], [1.264, 4.2, 9.617], [10.261, 0.974, 7.004], [5.183, 8.606, 2.883], [7.386, 2.363, 10.346], [1.803, 8.014, 8.939], [7.608, 6.685, 0.166], [2.143, 1.855, 6.65], [6.013, 0.528, 7.026]], "Ca": [[8.228, 3.317, 5.843], [3.83, 9.846, 9.311], [4.579, 2.572, 9.004], [9.939, 2.913, 1.516], [4.391, 5.414, 2.703], [0.525, 9.606, 1.918], [4.582, 6.225, 9.234]], "O": [[3.086, 7.741, 8.757], [2.778, 3.002, 7.13], [10.177, 8.477, 3.646], [9.423, 0.71, 2.484], [0.754, 3.237, 3.261], [0.959, 0.54, 10.311], [2.615, 9.026, 1.008], [0.903, 7.265, 9.641], [9.82, 0.238, 8.095], [7.546, 3.423, 3.404], [5.702, 8.356, 8.39], [2.704, 3.901, 9.831], [9.893, 9.343, 10.354], [8.834, 9.201, 5.515], [7.095, 5.713, 8.127], [5.015, 9.965, 2.613], [6.085, 8.187, 3.749], [2.729, 1.059, 5.738], [3.238, 1.265, 10.267], [2.868, 5.526, 6.285], [4.978, 0.706, 7.82], [6.559, 1.198, 10.293], [6.391, 7.178, 10.34], [5.822, 1.955, 2.555], [2.77, 6.616, 0.919], [6.729, 5.615, 3.004], [5.842, 9.538, 10.471], [9.091, 5.103, 2.668], [3.163, 3.735, 1.668], [6.789, 3.32, 9.388], [6.533, 7.373, 6.395], [1.352, 9.28, 8.506], [3.093, 1.531, 3.448], [9.051, 3.925, 8.4], [7.828, 8.881, 9.33], [8.52, 7.107, 4.323], [1.615, 1.814, 1.488], [5.058, 5.505, 7.078], [1.225, 4.882, 8.336], [7.371, 0.341, 3.811], [4.754, 4.52, 0.177], [9.427, 1.252, 5.974], [4.876, 0.805, 4.793], [7.44, 10.357, 1.482], [0.773, 5.902, 3.969], [0.78, 4.057, 5.828], [0.776, 4.938, 0.228], [0.312, 7.157, 1.648], [7.49, 2.94, 1.15], [6.923, 1.405, 6.449], [4.326, 7.724, 2.202], [8.825, 2.164, 10.02], [4.731, 6.131, 4.82], [8.021, 5.399, 10.48], [0.386, 3.01, 9.605], [7.094, 5.226, 5.743], [6.498, 9.759, 6.608], [8.544, 7.59, 0.617], [0.947, 1.513, 7.171], [2.815, 4.013, 3.984]], "Si": [[1.903, 4.424, 6.975], [7.712, 4.624, 9.086], [0.213, 10.17, 9.25], [2.318, 2.785, 2.721], [5.729, 0.587, 3.427], [1.145, 6.491, 0.484], [1.261, 4.451, 4.298]]}}, "run_times": ["melt and quench on the learned potential PET-MAD-S 1.6 (with VASP's single points, to correct its pressure), 6 runs (97 to 100 atoms): 7,394 to 7,625 s each on 4 vCPUs (AMD EPYC).", "r²SCAN+rVV10 relaxation in VASP, 6 runs (97 to 100 atoms): 274 to 1,014 s each on 16 vCPUs (AMD EPYC, Intel Xeon).", "r²SCAN response to a field in VASP, 4 runs (97 to 100 atoms): 822 to 1,621 s each on 16 vCPUs (AMD EPYC, Intel Xeon).", "r²SCAN+rVV10 force constants in VASP, 4 runs (97 to 100 atoms): 524 to 769 s each on 16 vCPUs (AMD EPYC).", "r²SCAN+rVV10 elastic constants in VASP, 6 runs (97 to 100 atoms): 642 to 1,297 s each on 16 vCPUs (AMD EPYC, Intel Xeon).", "HSE06 levels in VASP, 4 runs (97 to 100 atoms): 101 to 149 s each on 16 vCPUs (AMD EPYC, Intel Xeon).", "r²SCAN optical spectrum in VASP, 4 runs (97 to 100 atoms): 420 to 781 s each on 16 vCPUs (AMD EPYC, Intel Xeon).", "r²SCAN response to a field in VASP (again, by damped steps, as the Born charges had missed their sum rule) (100 atoms): 2,201 s on 16 vCPUs (AMD EPYC)."]}